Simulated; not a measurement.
{"formula": "NbRh3Zn2", "space_group": "Cmmm", "property": "orbital make-up of the electronic states", "method": {"name": "r²SCAN, with Löwdin's projections of the states", "program": "our DFT code", "known_error": "In our tests on 61 crystals, our DFT code and VASP agreed within 0.05 eV on a centre and 1 point on a share nine times in ten, but another choice of orbitals often changes a share by 10 to 60% of itself, and typically moves a centre by 0.1 eV, or by 0.3 for an early metal's d and 0.7 for a metal's p."}, "notes": ["Our DFT code projects the states on free atoms' orbitals, made orthogonal by Löwdin's method, and our own script averages over energy, so counts and shares are approximate.", "A shell's centre is the mean energy of the middle 80% of its filled states, over all its element's atoms, and its marks are the means around their 10% and 90% points. Its count includes its share of the bonds, so a formally empty shell has one too.", "In our tests against measurement (in arXiv:1505.05245 and arXiv:2007.11150), r²SCAN put the d states of Zn and Cd 1.6 to 3.2 eV too high.", "Energies are from the Fermi level, and states are counted down to −12 eV, or −17 for Nb 4d and Zn 3d. A shell may have gaps between its marks, so its centre is a mean and needn't be a level. Weight in a distant band can pull a mark far out, and the centre too.", "Densities of states are of both spins, and are converged to about 5%, except beside narrow peaks and in dips. Those at the Fermi level are averaged over about 0.1 eV, so beside a steep edge they take in its tail.", "The rest of the states lies in shells that aren't named, such as most elements' outer s, or in no orbital, as between the atoms. Most metals' empty p shells aren't projected on, so their neighbours' counts and shares take in part of that weight."], "values": {"filled_shells": {"Nb 4d": {"electrons_per_atom": 4.1, "centre_eV": -3.77, "lower_mark_eV": -5.9, "upper_mark_eV": -1.3}, "Rh 4d": {"electrons_per_atom": 8.5, "centre_eV": -3.1, "lower_mark_eV": -5.3, "upper_mark_eV": -1.5}, "Zn 3d": {"electrons_per_atom": 10.0, "centre_eV": -7.43, "lower_mark_eV": -7.7, "upper_mark_eV": -6.6}}, "states_at_the_fermi_level_per_eV_per_atom": 0.29, "mean_states_per_eV_per_atom_in_ranges_from_the_fermi_level": {"−1.5 to 0 eV": 0.41, "−0.3 to 0 eV": 0.27, "0 to 0.3 eV": 0.41, "0 to 1.5 eV": 0.73}, "shares_at_the_fermi_level_percent": {"Rh 4d": 57, "Nb 4d": 25, "Zn 3d": 1, "the rest": 17}, "states_at_the_fermi_level_per_eV_per_atom_of_its_element": {"Nb 4d": 0.44, "Rh 4d": 0.33, "Zn 3d": 0.005}}, "structure": {"cell": {"a": 4.347, "b": 13.03, "c": 6.023}, "sites": [["Nb", "4i", 0, 0.1575, 0], ["Rh", "4k", 0, 0, 0.2609], ["Rh", "8n", 0, 0.3318, 0.2488], ["Zn", "2b", 0.5, 0, 0], ["Zn", "2c", 0.5, 0, 0.5], ["Zn", "4j", 0, 0.1697, 0.5]], "relaxed_in": "r²SCAN", "starting_structure": "a calculated one from the Alexandria database"}, "ground_state": {"method": "r²SCAN", "program": "our DFT code", "energy_above_hull_meV_per_atom": 15, "magnetic_order": "none"}, "notes_on_the_results": {"notes": ["Within 1.5 eV of the Fermi level the density of states, per eV and atom and averaged over about 0.1 eV, is highest (1.13) at +0.80 eV. Within 1.5 eV of the Fermi level it is lowest (0.21) at −0.40 eV."]}, "run_times": {"this_property": ["Our DFT code, r²SCAN single point with density of states (12 atoms, 486 k-points, 2,816-point k-mesh for the density of states): 90 s on 16 vCPUs (Intel Xeon)."]}}